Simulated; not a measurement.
{"formula": "Ca3Fe2Si3O12", "space_group": "Ia-3d", "property": "relaxed structure and ground state", "method": {"name": "PBE+U (U = 3.5 eV on Fe)", "program": "dft", "in_general": "The crystal is relaxed with density functional theory in a plane-wave PAW code, using PBE+U, with spin. That is PBE, a GGA functional, with Dudarev's U of 2.4 eV on V, 2.8 eV on Cr, 3.9 eV on Mn, 3.5 eV on Fe, 3.32 eV on Co, 6.2 eV on Ni, 4.38 eV on Mo and 6.2 eV on W. DFT starts from a learned potential's guess (PET-MAD or PET-OMat) where that lies near the starting structure, and from the starting structure too where the guess goes far. A few collinear magnetic orders are tried wherever a moment survives, and the relaxation keeps the starting symmetry unless such an order, or an order of the orbitals, lowers it. All this is at 0 K, for perfectly ordered crystals, without zero-point energy, spin–orbit coupling or long-range dispersion forces. Each U acts on the metal's d orbitals, made orthogonal to its neighbours' orbitals. The values are those that Wang et al. use (2021, Sci. Rep. 11, 15496), but we refitted V's, Cr's and Fe's to measured enthalpies, since theirs act on other orbitals and are too strong on these. With a U the d electrons can settle in several states, so the DFT code searches for the lowest within the cell. Where its orbitals have less symmetry than the crystal, the atoms are free to follow.", "caveats": ["The reference energies of O₂, F₂, Cl₂ and each metal with a U, and most values of U, were fitted to measured formation enthalpies, which may have included this crystal's."]}, "values": {"volume_Å3_per_atom": 11.34, "density_g_per_cm3": 3.72, "formation_energy_eV_per_atom": -2.902, "band_gap_eV": 2.21, "least_direct_gap_eV": 2.24, "magnetic_order": "antiferromagnetic", "net_spin_moment_μB_per_formula_unit": 0.0, "largest_atomic_spin_moment_μB": 3.98}, "structure": {"cell": {"a": 12.196}, "sites": [["Ca", "24c", 0.125, 0, 0.25], ["Fe", "16a", 0, 0, 0], ["Si", "24d", 0.375, 0, 0.25], ["O", "96h", 0.0391, 0.0488, 0.6561]], "relaxed_in": "PBE+U (U = 3.5 eV on Fe)", "starting_structure": "a measured one from the Crystallography Open Database", "before_relaxation": {"space_group": "Ia-3d", "cell": {"a": 12.064}, "sites": [["Ca", "24c", 0.125, 0, 0.25], ["Fe", "16a", 0, 0, 0], ["Si", "24d", 0.375, 0, 0.25], ["O", "96h", 0.0393, 0.0486, 0.6554]]}}, "measured": ["Measured at an unlisted temperature: a = 12.064 Å (Pilati et al., Acta Crystallographica B, 1996; COD 2101484). The relaxed volume is 3.3% larger. In the measured cell, the relaxed fractional coordinates put every atom within 0.01 Å of its measured place."], "notes_on_the_results": {"notes": ["Relaxed Ca₃Fe₂Si₃O₁₂: space group Ia-3d, 80 atoms in the primitive cell, 11.34 Å³ per atom, 3.72 g/cm³", "Neighbours: Ca has 8 O (4 at 2.38 and 4 at 2.53 Å). Fe has 6 O at 2.05 Å [FeO₆ octahedron]. Si has 4 O at 1.66 Å [SiO₄ tetrahedron, angles 102 to 113°]. O has 1 Si at 1.66 Å, 1 Fe at 2.05 Å (Si–O–Fe 133°) and 2 Ca at 2.38 and 2.53 Å. The shortest Ca–Si distance is 3.05 Å, Ca–Fe 3.41 Å, Fe–Si 3.41 Å, Ca–Ca 3.73 Å and Si–Si 3.73 Å.", "Formation energy: −2.902 eV per atom, from fcc Ca (space group Fm-3m), Fe's fitted energy, Si (space group Fd-3m) and O₂'s fitted energy.", "Magnetism: antiferromagnetic, with no net moment. Spins are opposed in half of the Fe–Fe pairs at 5.28 Å and in all at 6.10 Å. The spins form (111) layers 1.8 Å apart, two up and two down. The moments within atomic spheres, whose radii are about 0.4 of each atom's shortest bond and so grow with it, are Fe ±3.98, O ±0.08 μB.", "This is the lowest state found from 16 collinear starts. On the structure relaxed from parallel spins, rougher runs with fewer k-points give the states these energies in meV per Fe, by the share of Fe–Fe pairs that are opposed: this order (half at 5.28 Å and all at 6.10 Å), −11.3; half at 5.28 Å and 2/3 at 6.10 Å, −9.5; 5/8 at 5.28 Å and half at 6.10 Å, −9.3; half at 5.28 Å and 7/12 at 6.10 Å, −8.7; all at 5.28 Å and none at 6.10 Å, −8.4; parallel, 0. With the full k-points, and relaxed only where that promised a gain, this state lies 11.3 meV per Fe below parallel spins. This order promised next to none, so its structure is the one to which the parallel start relaxed. The list leaves out further states, from −8.1 up.", "Occupations of the d shells' natural orbitals, out of 1 for each spin, with U = 3.5 eV on Fe: Fe, majority 1.00 × 3, 0.99 × 2 and minority 0.26 × 2, 0.10 × 2, 0.08.", "Band gap (PBE+U): 2.21 eV, indirect. The least direct gap is 2.24 eV. That is in the zone of the magnetic cell, which is twice as large as the crystal's primitive cell and folds its bands."]}, "run_times": {"this_calculation": ["The learned potential PET-OMat, first guess at the structure, which DFT may not use (80 atoms): 8 s on 4 vCPUs (Intel Xeon).", "PBE+U single point, 18 runs (spin-polarised): from 10 s (80 atoms, 2×2×2 k-mesh, light settings) to 1.9 min (80 atoms, 4×4×4 k-mesh) on 16 vCPUs, summing to 11 min.", "PBE+U single point, 3 runs (80 atoms, 2×2×2 k-mesh, spin-polarised, light settings): 23 to 28 s each on 4 vCPUs (AMD EPYC), summing to 75 s.", "PBE+U relaxation (80 atoms, 3×3×3 k-mesh, spin-polarised, 6 steps): 48 s on 16 vCPUs (Intel Xeon).", "PBE+U single point (80 atoms, 2×2×2 k-mesh, light settings): 21 s on 4 vCPUs (AMD EPYC).", "PBE+U single point with band energies, 2 runs (160 atoms, 32 k-points, spin-polarised): 4.6 min (bands at 6 k-points) and 11 min (bands at 4 k-points) on 16 vCPUs (Intel Xeon).", "Together these used 7.4 vCPU-hours."]}}